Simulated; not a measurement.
{"material": "amorphous Ge₁₃Te₅₅Se₃₂", "nominal_atomic_percent": {"Ge": 13.0, "Se": 32.0, "Te": 55.0}, "how_its_cells_were_made": "A learned potential (a NEP) cooled 6 melts of about 100 atoms (starting temperature 1200 K) at 0.7 K/ps, under 0.3 GPa, and another, PET-MAD, annealed them. VASP, in r²SCAN+rVV10 without spin, then relaxed each glass's atoms and volume at 0 K. The melts were cooled under a load, which was chosen to bring six trial glasses near their measured densities. So fast a quench leaves more disorder than a real glass has, and the composition may really crystallise or unmix.", "cell": "Number 4 of 6. One cell's values scatter about the glass's.", "atoms_in_the_cell": {"Ge": 13, "Se": 32, "Te": 55}, "structure": {"method": "A learned potential's quench, last relaxed in r²SCAN+rVV10 by our DFT code.", "cubic_cell_side_angstrom": 15.138, "positions_angstrom": {"Ge": [[2.31, 9.59, 3.27], [2.66, 0.82, 3.22], [3.34, 2.53, 10.54], [14.82, 2.83, 11.17], [14.79, 2.71, 3.69], [8.05, 2.23, 6.99], [6.59, 2.98, 3.92], [2.95, 13.01, 3.83], [0.24, 5.8, 5.37], [1.42, 14.84, 11.17], [4.35, 5.69, 5.35], [0.58, 12.04, 12.09], [7.33, 11.29, 7.71]], "Se": [[13.7, 4.5, 12.44], [7.57, 5.13, 4.13], [5.06, 11.07, 7.08], [10.03, 1.31, 8.01], [4.15, 11.11, 3.05], [1.68, 14.06, 2.12], [11.64, 9.76, 7.65], [2.27, 5.33, 6.64], [14.83, 13.44, 10.36], [7.71, 0.36, 12.79], [12.03, 7.59, 6.85], [8.33, 13.09, 6.5], [7.56, 11.84, 10.07], [0.58, 1.28, 12.73], [13.87, 4.55, 6.71], [6.31, 1.54, 8.49], [5.86, 2.22, 1.76], [2.66, 0.55, 9.35], [14.18, 11.56, 13.85], [2.64, 7.61, 1.97], [3.91, 1.81, 12.78], [0.43, 4.93, 3.2], [4.46, 14.8, 4.31], [8.37, 9.19, 7.31], [5.48, 6.96, 7.0], [7.19, 12.47, 14.14], [1.43, 3.9, 10.01], [1.18, 1.48, 5.0], [1.63, 10.2, 11.07], [2.55, 13.34, 12.64], [8.0, 1.27, 4.81], [2.33, 8.96, 5.55]], "Te": [[12.37, 13.34, 13.49], [8.16, 11.75, 4.21], [14.7, 8.74, 10.46], [14.36, 12.05, 4.75], [5.12, 12.45, 10.85], [11.44, 11.75, 1.53], [15.0, 8.35, 5.76], [9.97, 8.19, 3.02], [10.64, 11.88, 11.95], [12.15, 2.62, 13.35], [1.52, 7.28, 13.01], [9.01, 3.64, 0.56], [8.22, 6.35, 1.61], [4.86, 6.74, 2.98], [11.01, 7.93, 10.8], [8.51, 14.7, 1.74], [9.56, 4.05, 9.58], [5.19, 3.87, 9.26], [3.43, 2.87, 1.77], [4.79, 8.85, 10.22], [14.68, 1.83, 1.3], [12.5, 7.84, 14.73], [8.74, 14.48, 9.25], [4.42, 13.23, 8.29], [1.49, 7.19, 8.54], [14.39, 0.54, 7.67], [11.45, 0.18, 3.99], [0.11, 10.64, 2.43], [6.13, 2.95, 13.06], [12.0, 3.19, 0.87], [12.9, 2.04, 9.58], [12.29, 7.04, 2.25], [8.83, 4.97, 13.07], [9.28, 7.44, 14.25], [8.85, 4.68, 6.89], [10.88, 11.12, 4.15], [5.16, 9.04, 14.7], [4.93, 5.46, 13.88], [0.16, 8.47, 15.11], [6.52, 8.61, 12.28], [9.45, 0.88, 14.42], [6.77, 8.57, 5.41], [11.03, 12.83, 9.41], [2.25, 4.86, 14.17], [7.38, 10.36, 0.46], [12.53, 14.14, 6.49], [6.14, 14.12, 0.64], [12.55, 3.03, 5.02], [3.48, 6.36, 10.45], [12.83, 14.25, 1.91], [8.56, 6.46, 10.44], [1.58, 12.68, 6.05], [12.54, 6.43, 9.21], [4.65, 3.12, 5.57], [13.91, 10.67, 8.4]]}}, "density": {"method": "The volume that VASP's r²SCAN+rVV10 gave after the learned potential's quench.", "known_error": "It was about 4% under the measured density in 32 chalcogenide glasses and films.", "g_per_cm3": 5.02}, "thermal_conductivity": {"method": "Calculated by the harmonic theory of Allen and Feldman, in r²SCAN+rVV10 without spin, by our plane-wave PAW DFT code. That relaxed the cell's atoms again at its volume, to 0.003 eV/Å, and found its force constants by perturbation theory, at 300 eV and Γ. They were interpolated to 4×4×4 wavevectors, with the long-ranged forces of the Born charges. A mode's diffusivity sums its couplings to the others by the heat flux, and we gave that sum's delta function a Gaussian's standard deviation of 0.3 meV, which is four spacings of the lower half of the modes. The modes have Bose–Einstein statistics, and the structure is frozen at every temperature. Anharmonicity, the long free paths of sound waves, any electrons' heat and a film's interfaces are left out.", "known_error": "It usually reads low, and it failed its check on changes. For about 35 chalcogenide glasses and films at room temperature, it gave a median of about 0.75 of the measured value, and 0.6 to 1.15 for eight in ten. Most bulk selenides read about 0.7, as did Ge₂Sb₂Te₅, the best-measured film, while one laboratory's films and two Te-rich glasses mostly read high. It followed the changes among bulk Ge–Ga–Se glasses, but among like tellurides it did worse than assuming none. Other temperatures are unchecked, and many such glasses soften or crystallise below 600 K.", "cautions": ["Some of these results are doubtful; see the notes after them."], "at_300_k_w_per_m_k": 0.132, "along_x_y_and_z_at_300_k_w_per_m_k": [0.13, 0.154, 0.112], "by_temperature_w_per_m_k": {"100 K": 0.125, "150 K": 0.129, "200 K": 0.131, "250 K": 0.131, "300 K": 0.132, "400 K": 0.132, "500 K": 0.133, "600 K": 0.133}, "notes_on_the_results": {"cautions": ["In this cell, some interpolated modes away from Γ are imaginary, and are left out."]}}, "dielectric_response": {"method": "Perturbation theory in r²SCAN+rVV10 by our DFT code, on one shifted k-point, with the ions' part from the harmonic modes at Γ. One soft mode can dominate that part in a cell.", "known_error": "These weren't checked against measurements, and defect levels in a quenched cell's gap can inflate them. In 99 chalcogenide cells the electronic constant was a median 6% above that of a method in VASP, and the static one 9%. In this cell, the program warned that the k-points may be too few for this response.", "electronic_dielectric_constant": 12.3, "static_dielectric_constant": 30.3, "mean_born_charges_e": {"Ge": 2.42, "Se": -1.38, "Te": 0.23}}, "run_times": ["r²SCAN+rVV10 relaxation, perturbation theory with a field and Allen–Feldman sums in our DFT code (100 atoms): 3,282 s on 16 vCPUs (AMD EPYC)."]}